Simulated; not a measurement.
{"formula": "LaPdAu", "space_group": "P-62m", "property": "Mössbauer parameters", "of": {"nucleus": "197Au"}, "method": {"name": "r²SCAN", "program": "dft", "known_error": "Those of linear gold(I) were 11 to 38% too small, and those of square-planar gold(III) up to 1.9 mm/s off, most of all where the measured one is near zero."}, "notes": ["Spin–orbit coupling is left out, which can move the gradients at and beside Au. In our tests it moved some heavy elements' by next to nothing, and Bi's in Bi₂Se₃ by over half.", "Where the asymmetry is near 1, the signs and Vzz's axis say little.", "The line was fitted to shifts from −1.47 to +2.45 mm/s, so one outside that range may be further off."], "caution": "The crystal's structure or ground state is in some doubt; see the notes after the results.", "values": {"sites": {"Au": {"isomer_shift_mm_per_s": null, "quadrupole_splitting_mm_per_s": 1.74, "Vzz_1e21_V_per_m2": 14.6, "asymmetry": 0.89, "Vzz_axis": "along c"}}}, "structure": {"cell": {"a": 7.786, "c": 3.862}, "sites": [["La", "3f", 0.3808, 0, 0], ["Pd", "1a", 0, 0, 0], ["Pd", "2d", "1/3", "2/3", 0.5], ["Au", "3g", 0.7265, 0, 0.5]], "relaxed_in": "r²SCAN", "starting_structure": "a guess, made by putting other elements into another crystal's structure, and relaxing or resizing it with learned potentials"}, "ground_state": {"method": "r²SCAN", "program": "dft", "energy_above_hull_meV_per_atom": 0, "magnetic_order": "none"}, "notes_on_the_results": {"notes": ["The parameters are for atoms at rest. Velocities are for the γ ray of 77.3 keV. The splitting has the sign of eQVzz, for the ground level's tabulated quadrupole moment Q of +547 mb (Stone, IAEA, INDC(NDS)-0833, 2021).", "At Au the isomer shift comes out as +5.31 mm/s.", "By Löwdin's projections in the DFT code, Au's d orbitals hold 9.65 electrons, and dxy + dx²−y² − (dxz + dyz)/2 − dz² is 0.00, with z along the axis of Vzz. These counts move charge from anions to cations, so they compare only between sites with like neighbours, and to about 0.03 electron. A positive imbalance makes Vzz more positive, but uneven p orbitals, which aren't counted, often outweigh it.", "The isomer shift is against a source in Pt, from the density at the nucleus by a straight line that is fitted to the measured shifts of 12 sites. It misses those by nearly a fifth of their range, so the shift isn't given as a value.", "The remaining notes are on the crystal's structure and ground state.", "Learned potentials relaxed some other structures of this formula and put them higher, and DFT didn't calculate them, so one may still be lower."]}, "run_times": {"this_property": ["r²SCAN single point with electric field gradients (9 atoms, 2,541 k-points): 2.2 min on 4 vCPUs (Intel Xeon).", "r²SCAN single point with electric field gradients on a coarser k-mesh as a check (9 atoms, 1,088 k-points): 53 s on 4 vCPUs (Intel Xeon).", "r²SCAN single point (9 atoms, 637 k-points): 54 s on 4 vCPUs (AMD EPYC).", "Together these used 16 vCPU-minutes."]}}